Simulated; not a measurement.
{"formula": "CsC3ON3", "space_group": "P2_1/c", "property": "electronic permittivity and Born charges", "method": {"name": "HSE06 perturbation theory, with the ions held, on the structure from r²SCAN", "program": "dft", "known_error": "In our tests of HSE06 on 19 crystals without moments, the electronic permittivity was typically 2% from the measured one, and at worst 35% too low."}, "notes": ["The indices and the reflectance, at normal incidence, hold well below the gap and above the vibrations, and the polarisability is by Clausius and Mossotti's relation. A single permittivity is a mean over directions, and the single index and the reflectance follow from the mean electronic permittivity. The principal indices are listed lowest first, and the birefringence is their spread.", "Tensors have x along a and y in the plane of a and b, and a Born tensor is that of the atom at its site's listed position, with a row for each direction of the field. An element's sites are numbered in the structure's order.", "The structure's stability wasn't tested in HSE06.", "The remaining notes are on the crystal's structure and ground state.", "The gap in r²SCAN is typically 20 to 30% too narrow, by our tests."], "structure": {"cell": {"a": 7.933, "b": 12.734, "c": 5.672, "beta": 94.73}, "sites": [["Cs", "4e", 0.21, 0.1092, 0.3691], ["C", "4e", 0.1449, 0.6457, 0.5937], ["C", "4e", 0.285, 0.6312, 0.461], ["C", "4e", 0.4505, 0.6527, 0.5579], ["O", "4e", 0.3777, 0.5845, 0.1157], ["N", "4e", 0.0259, 0.6557, 0.6978], ["N", "4e", 0.2531, 0.5952, 0.236], ["N", "4e", 0.4087, 0.1668, 0.8781]], "relaxed_in": "r²SCAN", "starting_structure": "a measured one from the Crystallography Open Database"}, "values": {"electronic_permittivity": 2.56, "refractive_index": 1.6, "principal_refractive_indices": [1.453, 1.614, 1.726], "birefringence": 0.272, "reflectance_below_the_gap": 0.053, "electronic_polarisability_Å3_per_formula_unit": 11.7, "electronic_permittivity_tensor": [[2.82, 0, -0.18], [0, 2.11, 0], [-0.18, 0, 2.76]], "born_charges_e": [{"site": "Cs", "mean": 1.41, "tensor": [[1.52, -0.05, -0.01], [-0.03, 1.34, -0.09], [-0.04, 0.06, 1.36]]}, {"site": "C1", "mean": 0.68, "tensor": [[1.13, -0.2, -0.79], [-0.27, 0.25, 0.07], [-0.87, 0.02, 0.65]]}, {"site": "C2", "mean": -0.59, "tensor": [[-0.24, 0.12, 0.41], [-0.08, -0.16, -0.43], [-0.18, -0.46, -1.36]]}, {"site": "C3", "mean": 0.5, "tensor": [[0.88, 0.17, 0.41], [0.31, 0.34, 0], [0.69, -0.01, 0.27]]}, {"site": "O", "mean": -1.07, "tensor": [[-1.04, 0.08, 0.4], [0.48, -0.54, -0.46], [1.66, -0.31, -1.64]]}, {"site": "N1", "mean": -0.87, "tensor": [[-1.17, 0.05, 0.36], [0.12, -0.59, -0.03], [0.43, 0.02, -0.84]]}, {"site": "N2", "mean": 0.71, "tensor": [[-0.08, -0.25, -0.64], [-0.44, -0.03, 0.78], [-1.32, 0.79, 2.25]]}, {"site": "N3", "mean": -0.77, "tensor": [[-1.0, 0.07, -0.14], [0.2, -0.61, 0.02], [-0.36, 0.04, -0.68]]}]}, "ground_state": {"method": "r²SCAN", "program": "dft", "energy_above_hull_meV_per_atom": 528, "magnetic_order": "none"}, "run_times": {"this_property": ["HSE06 single point (32 atoms, 8 k-points): 11 s on 16 vCPUs (AMD EPYC).", "HSE06 DFPT permittivity and Born charges with their ground state (32 atoms, 8 k-points, further k-points of its own for the field's response): 1.9 min on 32 vCPUs (Intel Xeon).", "Together these used 64 vCPU-minutes."]}}